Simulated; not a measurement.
{"formula": "La2MgCoAl", "space_group": "P4/mmm", "property": "Bader charges", "method": {"name": "r²SCAN, with Bader's analysis of the density", "program": "our DFT code", "known_error": "In our tests on over 100 crystals, our DFT code's and VASP's mean charges of an element differed by 0.01 e in the median, and by about 0.3 e at most, in perchlorates, where our DFT code's match a calculation with all the electrons."}, "notes": ["A Bader charge is not an oxidation state: in a salt it's usually smaller, and in an alloy it also counts how the atoms share the space.", "Our own script averages the atoms' charges, and gives any maximum of the density on a bond between two like atoms of a non-metal or metalloid to those atoms.", "Electrons between the atoms, as in an electride, count as an atom's unless the density has a maximum there.", "The remaining notes are on the crystal's structure and ground state.", "r²SCAN puts the magnetic metals Cr, Fe and Co too low in energy beside many of their compounds, so one that has been made can seem unstable, most of all where that element is among its competing phases."], "caution": "The crystal's structure or ground state is in some doubt; see the notes after the results.", "values": {"mean_charges_e": {"La": 1.0, "Mg": -0.38, "Co": -2.18, "Al": 0.56}, "mean_basin_volumes_Å3": {"La": 27.4, "Mg": 30.6, "Co": 25.6, "Al": 22.0}}, "structure": {"cell": {"a": 5.301, "c": 4.728}, "sites": [["La", "2e", 0, 0.5, 0.5], ["Mg", "1a", 0, 0, 0], ["Co", "1d", 0.5, 0.5, 0.5], ["Al", "1c", 0.5, 0.5, 0]], "relaxed_in": "r²SCAN", "starting_structure": "a calculated one from the Alexandria database"}, "ground_state": {"method": "r²SCAN", "program": "our DFT code", "energy_above_hull_meV_per_atom": 129, "magnetic_order": "ferromagnetic"}, "notes_on_the_results": {"notes": ["The remaining notes are on the crystal's structure and ground state.", "DFT often gives a metal weak moments that the real one lacks, so this one's may not be real."]}, "run_times": {"this_property": ["Our DFT code, r²SCAN single point with Bader charges (5 atoms, 700 k-points, spin-polarised): 88 s on 4 vCPUs (Intel Xeon)."]}}